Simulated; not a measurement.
{"formula": "Na2PbHfCl8", "space_group": "P2/m", "property": "spin–orbit splittings at the band edges", "method": {"name": "r²SCAN with spin–orbit coupling", "program": "dft", "known_error": "In our tests on 11 semiconductors with no atom heavier than tellurium, r²SCAN's split-off energies were typically 5% under the measured ones (in Carrier and Wei, arXiv:cond-mat/0403409), while its gaps are usually too narrow, and its spin splittings have had only one test against measurement (Sakano et al., arXiv:1205.3005)."}, "notes": ["The bands, and so the gap, were made self-consistent with spin–orbit coupling, with no atom moved.", "The crystal has an inversion, which with time reversal keeps every level twofold, so no band's spins are split.", "Coordinates of k are in the reciprocal axes of the conventional cell.", "The remaining notes are on the crystal's structure and ground state.", "The gap of a halide in r²SCAN+rVV10 is typically 25 to 35% too narrow, by our tests.", "With spin–orbit coupling a gap in r²SCAN+rVV10 is usually too narrow, so it needn't be nearer the real one than the gap without."], "values": {"r²SCAN_gap_without_the_coupling_eV": 2.84, "r²SCAN_gap_with_the_coupling_eV": 2.68, "valence_top_at": "zone-boundary point k = (0.5, 0.5, 0)", "conduction_bottom_at": "zone-boundary point k = (0, 0.5, 0)", "valence_spin_splitting_meV": 0, "valence_spin_splitting_coefficient_α_eV_Å": 0, "conduction_spin_splitting_meV": 0, "conduction_spin_splitting_coefficient_α_eV_Å": 0}, "structure": {"cell": {"a": 6.1, "b": 8.304, "c": 6.422, "beta": 91.24}, "sites": [["Na", "2i", 0, 0.249, 0], ["Pb", "1g", 0.5, 0, 0.5], ["Hf", "1h", 0.5, 0.5, 0.5], ["Cl", "2m", 0.2316, 0, 0.1511], ["Cl", "2n", 0.2632, 0.5, 0.1867], ["Cl", "4o", 0.2691, 0.2892, 0.6514]], "relaxed_in": "r²SCAN+rVV10", "starting_structure": "a calculated one from the Alexandria database"}, "ground_state": {"method": "r²SCAN+rVV10", "program": "dft", "energy_above_hull_meV_per_atom": 62, "magnetic_order": "none"}, "notes_on_the_results": {"notes": ["Without the coupling, the conduction edge at the zone-boundary point k = (0, 0.5, 0) has three levels within 566 meV. With it, the second pair of levels there lies 520 meV higher than the first, and the third 734 meV higher. The closest fit to one threefold level has a split-off energy of 416 meV. That doesn't count as a value, since levels so far apart may be unrelated, and fit by chance.", "Without the coupling, the valence edge isn't a threefold level that lies clear of the other bands, so it gets no split-off energy."]}, "run_times": {"this_property": ["r²SCAN single point, 2 runs (12 atoms): 19 s (36 k-points) and 35 s (108 k-points) on 4 vCPUs (Intel Xeon).", "r²SCAN single point with band energies, 2 runs (12 atoms, 36 k-points): 8 s (bands at 92 k-points) and 15 s (bands at 64 k-points) on 16 vCPUs (Intel Xeon).", "r²SCAN single point with band energies (12 atoms, 36 k-points, bands at 26 k-points): 28 s on 4 vCPUs (Intel Xeon).", "r²SCAN+SOC single point with band energies (12 atoms, 36 k-points, with a search for the band edges over many further k-points): 31 s on 16 vCPUs (Intel Xeon).", "Together these used 20 vCPU-minutes."]}}